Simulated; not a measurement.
{"material": "amorphous SiO₂/largely crystalline HfO₂ with an oxide layer of 50% Ge and 50% Li, at 3.6×10¹⁴ cations/cm²", "family": "thinner and thicker dipole layers between amorphous silica and largely crystalline hafnia", "design": {"dopant": "Li", "codopant": "Ge", "share": 50, "cations": 4}, "added_cations_1e14_per_cm2": {"Ge": 1.81, "Li": 1.81}, "method": "Learned potentials made this structure. NEP89 quenched the two films, and PET-MAD relaxed them, and then, with every mass set to 25 u, melted the middle of the stack at 5000 K, held it at 3200 K for 4.5 ps, cooled it to 1400 K in 9 ps and then to 100 K, and relaxed it. r²SCAN at 500 eV (PAW, Γ point, dipole correction) then relaxed it for up to 12 steps, towards 0.12 eV/Å. Atoms tagged 0 stayed where the potentials put them, and those tagged 2 moved as one body. The undoped stacks' and crystalline oxides' values were calculated beforehand in the DFT code, with the same PAW files. A threshold shift is the vacuum step of a blank, which is the same stack with a layer of HfO₂, less this stack's. The blank's layer has as many cations as this one. What HSE06 adds to the blank is taken from a blank with eight. No cell was tested for whether bonds still join the silica to the hafnia.", "check_against_measurements": "At this dose the method failed its check. With La, Al and Y, mean shifts from the blank were 0.165 V off, where predicting no shift gives 0.166, though the three came out in the measured order. From the stack with no layer, which wasn't the check's zero, they were 0.05 V off. The measured values were interpolated or scaled from other doses, and the other elements and quantities are unchecked at this one. No measured shift was compared for Ge. No measured shift was compared for Li.", "limits": "There is no silicon channel, gate metal or fixed charge, and the layer was put at the interface by hand. The potentials have no explicit long-range electrostatics. PET-MAD's energies favour large dipoles more than r²SCAN's do, so it probably exaggerates differences between layers. The slab's free faces can set its gap. The melt's height is fixed by an assumed volume for each oxide, which the added thickness mostly repeats.", "note": "This is one small glass. Its step scatters from glass to glass by 0.6 to 1.2 V, depending on the layer, so only the mean of many is a prediction. A state's shares are as the DFT code divides it among the atoms, and another division would give other shares.", "zero_of_the_shifts": "The blank only adds HfO₂ to HfO₂, which should shift nothing, yet its vacuum step lies 0.21 ± 0.05 V from that of the stack with no layer, for an unknown cause. So the zero of these shifts is unsure by about that much, and those from the blank were mostly more negative than the measured ones.", "threshold_shift_of_all_cells_V": {"mean": -0.476, "standard_error": 0.076, "cells": 126, "mean_from_the_stack_with_no_layer": -0.257}, "r2SCAN": {"vacuum_step_hafnia_less_silica_eV": -1.384, "slab_gap_eV": 3.983, "highest_filled_state_shares": {"Si": 0.01, "O": 0.96, "Hf": 0.02, "Li": 0.0, "Ge": 0.01}, "lowest_empty_state_shares": {"Si": 0.0, "O": 0.4, "Hf": 0.6, "Li": 0.0, "Ge": 0.0}, "threshold_shift_V": -0.057, "largest_force_left_eV_per_angstrom": 0.093, "dopants": {"Ge": {"effective_coordination_number": 4.44, "oxygen_bond_angstrom": 1.798, "share_of_its_oxygens_on_Si": 0.25, "share_of_its_oxygens_on_Hf": 0.62}, "Li": {"effective_coordination_number": 3.72, "oxygen_bond_angstrom": 1.988, "share_of_its_oxygens_on_Si": 0.62, "share_of_its_oxygens_on_Hf": 0.62}}, "Si_O_Si_bridges": 43, "oxygens_on_one_Si": 10, "O_O_bonds": 0}, "structure_from_the_learned_potentials": {"cell_angstrom": [10.5, 10.5, 27.0], "elements": "Si Si Si O O Si O Si O O O O O Si O Si O Si O O O Si O O Si O O O O O Si Si Si O Si Si O Si O O O O Si O Si O O O O O Si Si O O O Si Si O O O Si O O Si O O O O O O O O O O Hf O Hf Hf Hf O O Hf O O O O O O Hf Hf O Hf Hf O O Hf Hf O O Hf Hf Hf O O O Hf O Hf O Hf Hf O O O O O Hf O O Hf O O O O O O O O O O Hf O O O O O Hf O O Hf O O O Hf O Li O O Ge O Ge Li O", "tags": "011111111000010101011101111100100011001111100111110000000001000010010111211122221121122112212122121221212111221211121122111121211211222121222221111111111", "positions_angstrom": [[6.223, 4.49, 6.381], [6.128, 4.201, 9.491], [8.512, 2.555, 10.322], [0.05, 2.844, 13.091], [8.883, 7.93, 13.006], [0.793, 5.701, 10.75], [0.874, 5.049, 9.247], [9.053, 7.524, 11.451], [9.794, 6.088, 11.257], [4.187, 0.811, 5.73], [7.568, 8.087, 5.832], [6.368, 3.982, 7.909], [7.666, 4.291, 5.633], [4.754, 7.45, 12.203], [9.73, 7.758, 7.313], [4.626, 2.226, 11.29], [4.166, 2.169, 7.924], [7.155, 0.732, 11.998], [9.373, 4.705, 7.567], [8.459, 1.69, 11.695], [3.39, 0.327, 13.232], [2.534, 9.534, 12.832], [4.89, 8.663, 6.185], [6.911, 8.2, 15.517], [6.336, 7.01, 14.557], [5.877, 5.756, 9.669], [7.678, 7.446, 10.606], [6.982, 10.322, 10.65], [3.679, 10.112, 8.024], [10.27, 10.38, 7.041], [7.474, 0.127, 9.117], [9.988, 9.17, 8.055], [6.169, 7.696, 6.641], [6.127, 0.39, 8.206], [6.316, 7.288, 9.775], [3.958, 5.39, 14.021], [9.416, 6.224, 5.284], [9.2, 7.764, 5.778], [9.896, 3.237, 9.952], [1.37, 8.65, 17.147], [3.489, 8.225, 12.765], [10.023, 8.642, 10.777], [1.086, 8.635, 10.304], [8.571, 9.499, 8.732], [10.389, 3.931, 8.58], [5.091, 7.878, 10.682], [8.214, 1.558, 9.084], [7.404, 3.726, 10.344], [1.629, 7.109, 10.542], [7.22, 10.424, 13.354], [9.216, 4.729, 5.937], [3.746, 9.859, 6.404], [6.428, 7.874, 8.264], [5.076, 3.48, 5.775], [2.205, 9.547, 5.863], [0.645, 10.102, 5.708], [0.906, 2.618, 6.038], [0.977, 9.071, 8.675], [0.717, 1.18, 5.236], [4.86, 3.502, 10.255], [3.995, 2.358, 6.304], [5.842, 6.102, 6.343], [2.51, 2.918, 5.912], [4.596, 0.791, 8.687], [4.323, 0.985, 10.264], [0.59, 2.769, 7.658], [10.373, 3.712, 5.361], [1.884, 9.624, 11.31], [10.183, 8.895, 5.012], [6.059, 7.721, 13.121], [5.938, 1.803, 12.152], [4.448, 5.822, 12.483], [9.738, 4.761, 20.165], [10.403, 1.556, 15.974], [8.263, 4.765, 15.906], [3.624, 2.795, 12.39], [0.989, 0.626, 20.458], [6.238, 8.535, 21.555], [2.734, 3.288, 21.558], [6.238, 10.008, 20.166], [4.249, 3.205, 17.606], [9.81, 2.061, 17.852], [6.238, 2.036, 19.973], [0.928, 0.761, 18.33], [4.45, 8.502, 17.464], [4.486, 1.991, 21.931], [0.988, 1.996, 21.931], [4.468, 0.78, 18.359], [3.651, 1.897, 14.421], [9.738, 3.29, 21.558], [2.739, 10.011, 20.172], [9.884, 7.875, 17.732], [6.235, 3.287, 21.557], [4.584, 4.028, 14.698], [0.988, 7.244, 21.931], [9.741, 8.539, 21.56], [5.979, 1.843, 17.478], [2.738, 2.039, 19.972], [8.037, 8.408, 18.232], [4.488, 0.624, 20.457], [4.486, 5.873, 20.451], [8.426, 9.23, 14.377], [6.241, 7.285, 19.969], [4.577, 6.111, 18.386], [7.984, 1.992, 21.929], [0.9, 10.144, 15.719], [7.292, 5.732, 14.419], [2.712, 1.793, 17.823], [7.989, 7.242, 21.924], [0.987, 5.878, 20.455], [6.247, 7.725, 17.825], [0.984, 4.438, 21.984], [1.329, 3.284, 17.751], [4.816, 6.452, 15.041], [2.378, 5.528, 14.032], [4.486, 4.433, 21.979], [0.832, 4.95, 16.815], [0.928, 6.326, 18.36], [9.744, 2.041, 19.974], [2.739, 8.537, 21.558], [1.494, 9.29, 14.06], [6.736, 5.98, 17.044], [9.743, 0.261, 14.05], [7.938, 1.245, 18.076], [7.986, 4.434, 21.98], [9.504, 6.328, 16.647], [9.74, 10.011, 20.171], [9.6, 9.16, 16.098], [10.49, 4.759, 14.949], [6.237, 4.758, 20.166], [2.864, 7.376, 17.83], [5.333, 1.502, 15.612], [4.489, 7.24, 21.924], [2.737, 7.288, 19.971], [9.748, 7.29, 19.972], [2.599, 0.831, 16.026], [7.987, 5.873, 20.453], [2.777, 5.697, 16.671], [2.735, 4.761, 20.169], [7.988, 0.623, 20.458], [4.49, 9.681, 21.982], [7.986, 9.683, 21.983], [0.99, 9.687, 21.988], [4.916, 4.88, 16.776], [8.287, 2.936, 14.815], [3.346, 4.477, 11.45], [9.402, 3.926, 17.408], [2.077, 3.035, 14.696], [1.156, 4.173, 13.654], [1.448, 4.705, 11.846], [9.692, 2.011, 14.349], [6.415, 2.824, 14.714], [6.606, 3.627, 16.659]]}, "structure_after_r2SCAN": {"cell_angstrom": [10.5, 10.5, 27.0], "elements": "Si Si Si O O Si O Si O O O O O Si O Si O Si O O O Si O O Si O O O O O Si Si Si O Si Si O Si O O O O Si O Si O O O O O Si Si O O O Si Si O O O Si O O Si O O O O O O O O O O Hf O Hf Hf Hf O O Hf O O O O O O Hf Hf O Hf Hf O O Hf Hf O O Hf Hf Hf O O O Hf O Hf O Hf Hf O O O O O Hf O O Hf O O O O O O O O O O Hf O O O O O Hf O O Hf O O O Hf O Li O O Ge O Ge Li O", "tags": "011111111000010101011101111100100011001111100111110000000001000010010111211122221121122112212122121221212111221211121122111121211211222121222221111111111", "positions_angstrom": [[6.223, 4.49, 6.381], [6.163, 4.223, 9.482], [8.532, 2.58, 10.309], [0.453, 2.677, 12.823], [8.937, 7.864, 12.938], [0.872, 5.73, 10.624], [0.91, 5.072, 9.133], [9.108, 7.481, 11.384], [9.876, 6.066, 11.164], [4.187, 0.811, 5.73], [7.568, 8.087, 5.832], [6.368, 3.982, 7.909], [7.666, 4.291, 5.633], [4.808, 7.534, 12.064], [9.73, 7.758, 7.313], [4.616, 2.24, 11.246], [4.166, 2.169, 7.924], [7.149, 0.768, 11.999], [9.373, 4.705, 7.567], [8.452, 1.741, 11.695], [3.506, 0.429, 13.019], [2.637, 9.621, 12.712], [4.89, 8.663, 6.185], [7.05, 8.195, 15.313], [6.479, 7.05, 14.301], [5.862, 5.765, 9.678], [7.731, 7.404, 10.548], [6.995, 10.365, 10.649], [3.679, 10.112, 8.024], [10.27, 10.38, 7.041], [7.482, 0.143, 9.11], [9.988, 9.17, 8.055], [6.169, 7.696, 6.641], [6.127, 0.39, 8.206], [6.35, 7.285, 9.746], [4.057, 5.463, 13.832], [9.416, 6.224, 5.284], [9.2, 7.764, 5.778], [9.93, 3.252, 9.964], [1.564, 8.63, 16.935], [3.571, 8.299, 12.676], [10.068, 8.626, 10.752], [1.125, 8.653, 10.271], [8.571, 9.499, 8.732], [10.389, 3.931, 8.58], [5.118, 7.976, 10.55], [8.226, 1.576, 9.079], [7.449, 3.771, 10.326], [1.701, 7.136, 10.459], [7.218, 10.446, 13.343], [9.216, 4.729, 5.937], [3.746, 9.859, 6.404], [6.428, 7.874, 8.264], [5.076, 3.48, 5.775], [2.205, 9.547, 5.863], [0.645, 10.102, 5.708], [0.906, 2.618, 6.038], [0.977, 9.071, 8.675], [0.717, 1.18, 5.236], [4.903, 3.484, 10.197], [3.995, 2.358, 6.304], [5.842, 6.102, 6.343], [2.51, 2.918, 5.912], [4.596, 0.791, 8.687], [4.33, 0.979, 10.259], [0.59, 2.769, 7.658], [10.373, 3.712, 5.361], [1.934, 9.67, 11.223], [10.183, 8.895, 5.012], [6.152, 7.806, 12.915], [5.921, 1.848, 12.152], [4.527, 5.904, 12.295], [9.954, 4.757, 19.789], [10.541, 1.536, 15.621], [8.53, 4.769, 15.479], [3.588, 2.901, 12.268], [1.205, 0.622, 20.082], [6.454, 8.53, 21.179], [2.95, 3.284, 21.182], [6.454, 10.004, 19.79], [4.504, 3.247, 17.35], [10.018, 2.108, 17.494], [6.453, 2.032, 19.597], [1.147, 0.75, 17.918], [4.64, 8.514, 17.152], [4.702, 1.987, 21.554], [1.204, 1.992, 21.555], [4.674, 0.796, 18.0], [3.776, 1.984, 14.244], [9.953, 3.286, 21.182], [2.955, 10.007, 19.796], [10.099, 7.808, 17.405], [6.45, 3.282, 21.181], [4.731, 4.09, 14.435], [1.204, 7.24, 21.555], [9.957, 8.535, 21.184], [6.202, 1.864, 17.16], [2.954, 2.034, 19.596], [8.252, 8.352, 17.915], [4.703, 0.62, 20.081], [4.701, 5.868, 20.075], [8.589, 9.282, 14.217], [6.457, 7.28, 19.592], [4.82, 6.127, 18.029], [8.199, 1.987, 21.553], [1.117, 10.18, 15.651], [7.381, 5.744, 14.121], [2.944, 1.88, 17.514], [8.204, 7.237, 21.548], [1.203, 5.873, 20.079], [6.462, 7.716, 17.46], [1.2, 4.434, 21.608], [1.487, 3.301, 17.476], [4.969, 6.506, 14.822], [2.471, 5.592, 13.822], [4.702, 4.428, 21.603], [1.115, 4.903, 16.362], [1.136, 6.243, 17.974], [9.96, 2.036, 19.598], [2.954, 8.532, 21.182], [1.634, 9.377, 13.953], [7.011, 5.942, 16.77], [9.808, 0.238, 13.639], [8.15, 1.25, 17.731], [8.202, 4.43, 21.604], [9.772, 6.347, 16.203], [9.956, 10.007, 19.795], [9.78, 9.236, 15.891], [10.566, 4.74, 14.536], [6.453, 4.754, 19.79], [3.101, 7.347, 17.485], [5.474, 1.548, 15.311], [4.705, 7.235, 21.548], [2.952, 7.284, 19.595], [9.964, 7.286, 19.596], [2.799, 0.892, 15.744], [8.202, 5.869, 20.077], [3.035, 5.662, 16.353], [2.95, 4.756, 19.793], [8.203, 0.618, 20.082], [4.706, 9.677, 21.606], [8.202, 9.679, 21.607], [1.206, 9.682, 21.612], [5.212, 4.867, 16.448], [8.492, 2.943, 14.382], [3.484, 4.568, 11.222], [9.602, 3.942, 17.007], [2.228, 3.232, 14.712], [1.341, 4.144, 13.395], [1.59, 4.717, 11.644], [9.864, 1.954, 13.96], [6.608, 2.805, 14.36], [6.85, 3.593, 16.27]]}, "run_times": ["melt and quench of 2 cells with the learned potential PET-MAD, 64 runs (153 atoms): 1,897 to 5,195 s each on 4 vCPUs (AMD EPYC, Intel Xeon).", "r²SCAN relaxation, 127 runs (153 atoms): 91 to 842 s each on 16 vCPUs (AMD EPYC, Intel Xeon).", "HSE06 single point, 4 runs (153 atoms): 380 to 517 s each on 16 vCPUs (AMD EPYC)."]}